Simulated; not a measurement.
{"formula": "CeAl2", "space_group": "Fd-3m", "property": "relaxed structure and ground state", "method": {"name": "rev-vdW-DF2", "program": "VASP 6.6.1", "in_general": "The crystal is relaxed with density functional theory in VASP, a plane-wave PAW code, using rev-vdW-DF2, a nonlocal van der Waals functional, with spin. DFT starts from a learned potential's guess (PET-MAD or PET-OMat) where that lies near the starting structure, and from the starting structure too where the guess goes far. A few collinear magnetic orders are tried wherever a moment survives, and the relaxation keeps the starting symmetry unless such an order lowers it. All this is at 0 K, for perfectly ordered crystals, without zero-point energy, spin–orbit coupling or a Hubbard U. VASP gives the energies, forces and stresses, and our own optimiser moves the atoms and the cell, with the stress corrected for the finite cutoff.", "caveats": ["A partly filled f shell can have several states, which VASP didn't search, so this one may not be the lowest. We haven't tested this functional against measurements on such crystals."]}, "notes": ["Ce's 4f electrons are in the valence. Functionals often place such levels poorly, and we haven't tested rev-vdW-DF2 on them.", "A partly filled f shell can have several states, which VASP didn't search, so this one may not be the lowest. We haven't tested this functional against measurements on such crystals."], "values": {"volume_Å3_per_atom": 20.77, "density_g_per_cm3": 5.17, "formation_energy_eV_per_atom": -0.452, "band_gap_eV": 0.0, "magnetic_order": "ferromagnetic", "net_spin_moment_μB_per_formula_unit": 0.92, "largest_atomic_spin_moment_μB": 0.76}, "structure": {"origin_choice": 2, "cell": {"a": 7.929}, "sites": [["Ce", "8a", 0.125, 0.125, 0.125], ["Al", "16d", 0.5, 0.5, 0.5]], "relaxed_in": "rev-vdW-DF2", "starting_structure": "a measured one from the Crystallography Open Database", "before_relaxation": {"space_group": "Fd-3m", "origin_choice": 2, "cell": {"a": 8.05}, "sites": [["Ce", "8a", 0.125, 0.125, 0.125], ["Al", "16d", 0.5, 0.5, 0.5]]}}, "measured": ["Measured at an unlisted temperature: a = 8.050 Å (Lees and Coles, Journal of Magnetism and Magnetic Materials 116, 386, 1992; COD 1540243). The relaxed volume is 4.4% smaller."], "notes_on_the_results": {"notes": ["Relaxed CeAl₂: space group Fd-3m, 6 atoms in the primitive cell, 20.77 Å³ per atom, 5.17 g/cm³", "Neighbours: Ce has 12 Al at 3.29 Å and 4 Ce at 3.43 Å. Al has 6 Al at 2.80 Å and 6 Ce at 3.29 Å [icosahedron].", "Formation energy: −0.452 eV per atom, from fcc Ce (space group Fm-3m) and fcc Al (space group Fm-3m).", "Magnetism: ferromagnetic, with a net moment of 0.92 μB per formula unit (μ₀M = 0.171 T). The moments within atomic spheres, whose radii are about 0.4 of each atom's shortest bond and so grow with it, are Ce 0.76 μB.", "This is the lowest state found from seven collinear starts. On the structure relaxed from parallel spins, rougher runs with fewer k-points give the states these energies in meV per Ce, by the share of Ce–Ce pairs that are opposed: parallel, 0; 1/4 at 3.43 Å and 7/12 at 6.57 Å, +12.2; 1/4 at 3.43 Å and 3/4 at 6.57 Å, +16.1; half at 3.43 Å and half at 6.57 Å (0.6 μB on Ce), +17.1. With the full k-points, and relaxed only where that promised a gain, the best other state of short period lies 16.3 meV per Ce higher. An order that turns over less often, as with two layers up and two down, or unevenly, as with one spin in four, lies closer to parallel spins, at +14.8 meV per Ce with the full k-points, but isn't counted as the best other state. The list leaves out further states, from +23 up.", "Band gap (rev-vdW-DF2): none, so it is a metal. The density of states at the Fermi level, averaged over about 0.1 eV, is 2.06 per eV per atom. Its spin polarisation is 63%, in favour of the majority spin."]}, "run_times": {"this_calculation": ["VASP, rev-vdW-DF2 single point, 11 runs: from 28 s (6 atoms, 4×4×4 k-mesh, spin-polarised, light settings) to 6.3 min (12 atoms, 256 k-points, spin-polarised) on 16 vCPUs, summing to 22 min.", "VASP, rev-vdW-DF2 single point, 2 runs (24 atoms, spin-polarised): 7.3 min (64 k-points, light settings) and 14 min (128 k-points) on 32 vCPUs (AMD EPYC).", "The learned potential PET-OMat, finite-difference Hessian to precondition DFT's relaxation (6 atoms): 12 s on 4 vCPUs (AMD EPYC).", "VASP, rev-vdW-DF2 relaxation (6 atoms, 6×6×6 k-mesh, spin-polarised, 3 steps): 1.8 min on 16 vCPUs (Intel Xeon).", "VASP, rev-vdW-DF2 single point with band energies (6 atoms, 8×8×8 k-mesh, bands at 45 k-points, spin-polarised): 2.1 min on 16 vCPUs (AMD EPYC).", "Together these used 18 vCPU-hours."]}}